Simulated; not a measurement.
{"formula": "NpCl4F", "space_group": "I4/m", "property": "Bader charges", "method": {"name": "r²SCAN+rVV10, with Bader's analysis of the density", "program": "our DFT code", "known_error": "In our tests on over 100 crystals, our DFT code's and VASP's mean charges of an element differed by 0.01 e in the median, and by about 0.3 e at most, in perchlorates, where our DFT code's match a calculation with all the electrons."}, "notes": ["A Bader charge is not an oxidation state: in a salt it's usually smaller, and in an alloy it also counts how the atoms share the space.", "Our own script averages the atoms' charges, and gives any maximum of the density on a bond between two like atoms of a non-metal or metalloid to those atoms.", "The values leave out spin–orbit coupling.", "The remaining notes are on the crystal's structure and ground state.", "A partly filled 5f shell has several states in r²SCAN, and a calculation can end in one that is up to 0.1 eV per atom above the lowest, with another gap and another ranking of the magnetic orders.", "The ground state's moments on neptunium are the spins alone, without the orbital moments that spin–orbit coupling brings. The real moments on neptunium, and their order, may be quite different, or they may vanish.", "r²SCAN puts the filled 5f levels of neptunium too high and the empty ones too low, so the real gap may be much wider than r²SCAN's, as it was by 1.5 to 2 eV in our tests of three dioxides.", "r²SCAN+rVV10 can choose the wrong magnetic order, or give one to a crystal that really has none."], "caution": "The crystal's structure or ground state is in some doubt; see the notes after the results.", "structure": {"cell": {"a": 8.526, "c": 4.471}, "sites": [["Np", "2a", 0, 0, 0], ["Cl", "8h", 0.077, 0.2784, 0], ["F", "2b", 0, 0, 0.5]], "relaxed_in": "r²SCAN+rVV10", "starting_structure": "a calculated one from the Alexandria database"}, "values": {"mean_charges_e": {"Np": 2.51, "Cl": -0.45, "F": -0.72}, "mean_basin_volumes_Å3": {"Np": 16.8, "Cl": 32.4, "F": 16.2}}, "ground_state": {"method": "r²SCAN+rVV10", "program": "our DFT code", "energy_above_hull_meV_per_atom": 45, "magnetic_order": "antiferromagnetic", "kind_of_order_is_decided_in_this_method": false}, "notes_on_the_results": {"notes": ["The remaining notes are on the crystal's structure and ground state.", "The magnetic order is undecided, since the lowest states are too close to rank with confidence.", "The gap depends on the order: in r²SCAN+rVV10 and on the same k-points, another state, with a net moment of 2.0 μB per formula unit, has a gap that is 0.17 eV narrower.", "In its magnetic order, a distortion shifts atoms by up to 0.01 Å, which is averaged out in the structure that is given."]}, "run_times": {"this_property": ["Our DFT code, r²SCAN+rVV10 single point with Bader charges (12 atoms, 140 k-points, spin-polarised): 71 s on 16 vCPUs (AMD EPYC)."]}}